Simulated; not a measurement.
{"formula": "La4IrPd", "space_group": "C2/c", "property": "Mössbauer parameters", "of": {"nucleus": "193Ir"}, "method": {"name": "r²SCAN", "program": "dft", "known_error": "These runs use's own PAW data, which differ from the ground state's."}, "notes": ["Spin–orbit coupling is left out, which can move the gradients at and beside Ir. In our tests it moved some heavy elements' by next to nothing, and Bi's in Bi₂Se₃ by over half."], "values": {"sites": {"Ir": {"isomer_shift_mm_per_s": 3.45, "quadrupole_splitting_mm_per_s": -4.7, "Vzz_1e21_V_per_m2": -28.9, "asymmetry": 0.58, "Vzz_axis": "at 90° to its shortest bond (to La)"}}}, "structure": {"cell": {"a": 8.646, "b": 15.227, "c": 7.249, "beta": 126.28}, "sites": [["La", "8f", 0.2276, 0.2129, 0.2307], ["La", "8f", 0.2425, 0.0391, 0.7455], ["Ir", "4e", 0, 0.0911, 0.25], ["Pd", "4e", 0, 0.5992, 0.25]], "relaxed_in": "r²SCAN", "starting_structure": "a calculated one from the Alexandria database"}, "ground_state": {"method": "r²SCAN", "program": "dft", "energy_above_hull_meV_per_atom": 58, "magnetic_order": "none"}, "notes_on_the_results": {"notes": ["The parameters are for atoms at rest. Velocities are for the γ ray of 73 keV. The splitting has the sign of eQVzz, for the ground level's tabulated quadrupole moment Q of +751 mb (Stone, IAEA, INDC(NDS)-0833, 2021).", "By Löwdin's projections in the DFT code, Ir's d orbitals hold 8.04 electrons, and dxy + dx²−y² − (dxz + dyz)/2 − dz² is −0.06, with z along the axis of Vzz. These counts move charge from anions to cations, so they compare only between sites with like neighbours, and to about 0.03 electron. A positive imbalance makes Vzz more positive, but uneven p orbitals, which aren't counted, often outweigh it.", "The isomer shift is against Ir metal, from the density at the nucleus by a straight line that is fitted to the measured shifts of 7 sites. So few sites make the known error itself unsure, and five of them are complex ions, which we calculated in salts of our own choice."]}, "run_times": {"this_property": ["r²SCAN single point with electric field gradients (12 atoms, 540 k-points): 57 s on 16 vCPUs (Intel Xeon).", "r²SCAN single point with electric field gradients on a coarser k-mesh as a check (12 atoms, 245 k-points): 1.8 min on 4 vCPUs (Intel Xeon).", "r²SCAN single point (12 atoms, 245 k-points): 44 s on 16 vCPUs (Intel Xeon).", "Together these used 34 vCPU-minutes."]}}